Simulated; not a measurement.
{"formula": "Pd8Cu2Au3", "space_group": "P2/m", "property": "optical response and colour of a metal", "method": {"name": "r²SCAN", "program": "dft", "known_error": "In our tests on 21 metals, its reflectance near 633 nm missed the measured one by 4 percentage points in the median, but by 19 to 28 in copper, TiN and AuAl₂, and in an earlier test by 38 in VN."}, "notes": ["The spectrum is that of independent particles, without local fields or spin–orbit coupling. The free electrons' damping isn't calculated, but taken as 0.1 eV. The transitions between bands are smeared by 0.1 eV, and their lifetimes, which would smooth peaks and dips, are left out.", "A reflectance is a flat surface's at normal incidence, and the colour is that of its mirror reflection in daylight. They and ε are means over polarisations. The film is free-standing and has that mean ε, and the sunlight is AM1.5G. The sphere is far smaller than the wavelength, and a value for a range is a mean over photon energy.", "r²SCAN puts the filled d bands of Au too high, so any transitions from them begin too low, in a true metal by some tenths of an eV.", "The lowest plasmon is taken as the first energy at which ε₁ rises through zero with an ε₂ under 2, or under 5 if that zero is sharp."], "values": {"unscreened_plasma_energy_of_free_electrons_eV": 3.63, "least_unscreened_plasma_energy_over_polarisations_eV": 3.15, "polarisation_of_plasmon_and_onset": "in the direction in which the crystal conducts best", "lowest_plasmon_eV": null, "interband_onset_eV": null, "reflectance_percent": {"450 nm": 57, "550 nm": 60, "633 nm": 63, "650 nm": 64}, "permittivity_at_633_nm": {"ε1": -8.6, "ε2": 19}, "interband_ε2": {"0.5 eV": 99, "0.75 eV": 64, "1 eV": 44, "1.25 eV": 33, "1.5 eV": 26, "2 eV": 19, "3 eV": 11, "5 eV": 5.2}, "plasmonic_quality_−ε1/ε2_at_633_nm": 0.45, "colour_CIELAB": {"L*": 82, "a*": 1, "b*": 4, "C*": 4}, "sunlight_absorbed_by_an_opaque_piece_percent": 34, "daylight_through_a_10_nm_film_percent": 25, "width_of_hyperbolic_range_eV": 0.0, "absorption_of_a_small_sphere_in_water_um2_per_um3": {"400 to 700 nm": 18, "700 to 1350 nm": 4.3}, "mean_interband_ε2_from_800_to_2500_nm": 49}, "structure": {"cell": {"a": 6.244, "b": 4.01, "c": 8.225, "beta": 102.93}, "sites": [["Pd", "2m", 0.106, 0, 0.6723], ["Pd", "2m", 0.4481, 0, 0.1571], ["Pd", "2n", 0.1644, 0.5, 0.2461], ["Pd", "2n", 0.3864, 0.5, 0.6189], ["Cu", "2m", 0.3114, 0, 0.4267], ["Au", "1a", 0, 0, 0], ["Au", "2n", 0.2734, 0.5, 0.9216]], "relaxed_in": "r²SCAN", "starting_structure": "a calculated one from the Alexandria database"}, "ground_state": {"method": "r²SCAN", "program": "dft", "energy_above_hull_meV_per_atom": 92, "magnetic_order": "none"}, "notes_on_the_results": {"notes": ["The free electrons' plasma energy is 3.63 eV (4.0 along b, 3.7 at 45° from c and 3.2 at 32° from a). The plasmon is given for light polarised in the direction in which the crystal conducts best. That polarisation's ε₁ first rises through zero at 7.42 eV, but with an ε₂ of 2.7 that is too damped to count as a plasmon. With such a loss a zero counts only if its width is under a fifth of its energy, and this one's width is 6.57 eV. That polarisation has no plasmon up to 24 eV.", "For light polarised in the direction in which the crystal conducts best, the ε₂ of the transitions between bands is already over 1 at 0.3 eV, the lowest energy that is looked at, so no onset is given.", "At 633 nm, depending on the polarisation, the reflectance runs from 61 to 65%, a contrast of 4 points.", "The absorption of a small sphere of it in water has no strong, clear peak between 0.5 and 5 eV, but rises to 90 μm² per μm³ by 5 eV. The sphere's plasmon needs ε₁ near −3.5 and a small ε₂.", "From 6.85 eV to 7.42 eV, ε₁ is negative for one polarisation and positive for another. But to count as hyperbolic it has to be larger in size than ε₂ in both, and no such range is 0.05 eV wide. Within that stretch it comes nearest at 7.15 eV, where ε is −0.17 + 2.9i along b and 0.17 + 2.9i nearly perpendicular to the ab plane."]}, "run_times": {"this_property": ["r²SCAN single point with independent-particle optics (13 atoms, 320 k-points, 222 bands, k·p interpolation between the k-points): 3.8 min on 16 vCPUs (Intel Xeon)."]}}